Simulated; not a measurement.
{"formula": "SrCo12B6", "space_group": "R-3m", "property": "magnetocrystalline anisotropy and orbital moments", "method": {"name": "r²SCAN with spin–orbit coupling, in the projected form, by second variation, summed by tetrahedra, without the spins' canting", "program": "dft", "known_error": "On 20 ferromagnetic metals in our tests, given their measured structures and orders, it had the measured easy direction for 16 and the anisotropy constant within a factor of two for 10, but another order can reverse its sign. r²SCAN has no unique form for spins that can tilt. On 60 random magnets with small cells, in the DFT code but with smearing, older PAW data and coarser k-meshes, the spin–orbit part in its multicollinear form, which we trust less, differed from the projected form's by a median of 21%, and had the other sign for 6."}, "notes": ["The anisotropy field is 2K/M, the magnetic hardness is √(K/μ₀M²), and the bound on the energy product is for a coercivity as large as that field.", "The anisotropy is for 0 K, and includes the dipolar energy. We haven't tested the orbital moments against measurements.", "An element's sites are numbered as they come in the structure.", "The remaining notes are on the crystal's structure and ground state.", "r²SCAN puts the magnetic metals Cr, Fe and Co too low in energy beside many of their compounds, so one that has been made can seem unstable, most of all where that element is among its competing phases.", "r²SCAN can give a metal moments that are too large, or that the real one lacks, and can choose the wrong order."], "values": {"anisotropy_constant_MJ_per_m3": 0.3, "anisotropy_energy_meV_per_magnetic_atom": 0.029, "easy_axis": "c", "direction_is_clear_of_the_k_point_error": true, "anisotropy_field_T": 1.2, "magnetic_hardness_parameter": 0.96, "bound_on_the_energy_product_kJ_per_m3": 81, "spin_magnetisation_T": 0.64, "orbital_moments_μB": {"spins along c": {"Co1": 0.025, "Co2": 0.055}, "spins along a": {"Co1": 0.016, "Co2": 0.057}}}, "structure": {"cell": {"a": 9.418, "c": 7.434}, "sites": [["Sr", "3a", 0, 0, 0], ["Co", "18g", 0.3669, 0, 0.5], ["Co", "18h", 0.0924, 0.9076, 0.3722], ["B", "18h", 0.1471, 0.8529, 0.6234]], "relaxed_in": "r²SCAN", "starting_structure": "a calculated one from the Alexandria database"}, "ground_state": {"method": "r²SCAN", "program": "dft", "energy_above_hull_meV_per_atom": 22, "magnetic_order": "ferromagnetic"}, "notes_on_the_results": {"notes": ["Spin–orbit coupling is added to the collinear state by second variation. In r²SCAN the spin moments within atomic spheres are Sr −0.04, Co1 0.56, Co2 1.38, B −0.07 μB.", "The easy axis is c. Spins at right angles to it, along a, cost 0.0294 meV per magnetic atom more, so K = 0.297 MJ/m³, to within about 0.027 from the k-points and how they are summed.", "In meV per magnetic atom, the energy along a less that along c is made of +0.0269 from spin–orbit coupling in second variation with smearing, +0.0054 from removing the smearing and −0.0029 from the dipolar fields between the atoms (without a sample's shape). Half the change in each element's spin–orbit energy is Sr +0.0006, Co +0.0238, B +0.0001. That splits what two elements cause together equally between them, and would add up to the first part if second order were exact.", "Orbital moments are means over a site's atoms, projected on orthogonalised (Löwdin) atomic orbitals, in second variation, and positive where parallel to the atom's spin.", "The dipolar part is summed over the spin density of the run without spin–orbit coupling. It leaves out each atom's field on itself, taking an atom to be all the points that lie nearest to it. With touching spheres as the atoms, it would be −0.0025 meV per magnetic atom, in place of −0.0029.", "In its projected form, r²SCAN sees the spin density only along the direction that is being tested, so a tilt of the spins away from that direction has no exchange field. Symmetry lets the spins cant when they lie along some of these directions. The projected form leaves out the energy of that canting, which can exceed the whole anisotropy, and reverse its sign.", "The finest k-mesh has 1,664 points. The directions' energies are summed on it by tetrahedra, which have no smearing but converge more slowly with the k-mesh. The density, the spin and orbital moments and the elements' shares have a Gaussian smearing of 0.1 eV. The PAW data and the cutoff, of 561 eV, are the defaults of the DFT code."]}, "run_times": {"this_property": ["r²SCAN single point (19 atoms, 208 k-points, spin-polarised): 60 s on 8 vCPUs (Intel Xeon).", "NumPy and SciPy, dipolar sum over the spin density: 18 s on 8 vCPUs (Intel Xeon).", "r²SCAN single point with force-theorem magnetic anisotropy, continued from the converged state (19 atoms, 208 k-points, 1,664-point k-mesh for the non-self-consistent bands, spin-polarised): 8.3 min on 8 vCPUs (Intel Xeon).", "Together these used 77 vCPU-minutes."]}}